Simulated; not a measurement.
{"formula": "LaYO3", "space_group": "Ibca", "property": "Seebeck coefficient against doping and temperature", "of": {"carriers": "holes"}, "method": {"name": "Boltzmann equation at a constant relaxation time, on HSE06's bands with spin–orbit coupling, as our own script fitted them to its levels and r²SCAN's", "program": "The DFT code and BoltzTraP2 26.3.1"}, "notes": ["BoltzTraP2 interpolated the bands from 56 k-points that symmetry leaves distinct, and misses further points near the edges by about 2 meV.", "Each mass is that of one parabolic band with as many holes and the same conductivity or Seebeck coefficient.", "The values without an axis are for grains of all orientations side by side.", "While one sign of carrier conducts, the coefficient depends on how the relaxation time changes with energy, and not on its length. The second set of values has scattering in proportion to the density of states, which in doped crystals missed measurements by more, nearly always falling short, and sometimes had the wrong sign.", "Doping only moves the Fermi level in the static crystal's bands, which is crude at 10²¹ per cm³. Phonon drag and polarons are left out, and whether the crystal can be so doped or so heated isn't calculated.", "The remaining notes are on the crystal's structure and ground state.", "The gap in r²SCAN is typically 20 to 30% too narrow, by our tests."], "caution": "Some of these results are doubtful; see the notes after them.", "values": {"net_doping_per_cm3": [1e+18, 1e+19, 1e+20, 1e+21], "seebeck_coefficient_microvolt_per_K": {"300 K": [728, 530, 332, 141], "600 K": [801, 602, 404, 209], "900 K": [845, 647, 449, 252]}, "seebeck_coefficient_with_scattering_by_density_of_states_microvolt_per_K": {"300 K": [663, 465, 270, 97], "600 K": [764, 566, 368, 178], "900 K": [817, 618, 421, 226]}, "seebeck_coefficient_by_axis_microvolt_per_K": {"a": {"300 K": [727, 528, 331, 140], "600 K": [805, 607, 409, 214], "900 K": [848, 650, 452, 256]}, "b": {"300 K": [735, 536, 339, 147], "600 K": [810, 611, 413, 219], "900 K": [864, 665, 467, 272]}, "c": {"300 K": [727, 529, 331, 140], "600 K": [794, 596, 398, 201], "900 K": [834, 636, 437, 240]}}, "conductivity_over_relaxation_time_1e18_per_ohm_m_s": {"300 K": [0.0044, 0.044, 0.43, 3.5], "600 K": [0.0025, 0.025, 0.25, 2.2], "900 K": [0.0018, 0.018, 0.18, 1.7]}, "conductivity_over_relaxation_time_by_axis_1e18_per_ohm_m_s": {"a": {"300 K": [0.0042, 0.042, 0.41, 3.2], "600 K": [0.0024, 0.024, 0.24, 2.1], "900 K": [0.0018, 0.018, 0.18, 1.7]}, "b": {"300 K": [0.0026, 0.026, 0.25, 2.1], "600 K": [0.0016, 0.016, 0.15, 1.4], "900 K": [0.0012, 0.012, 0.12, 1.1]}, "c": {"300 K": [0.0066, 0.065, 0.64, 5.1], "600 K": [0.0036, 0.036, 0.36, 3.2], "900 K": [0.0025, 0.025, 0.25, 2.3]}}, "fermi_level_below_the_valence_band_top_eV": {"300 K": [-0.16, -0.1, -0.04, 0.02], "600 K": [-0.39, -0.27, -0.15, -0.02], "900 K": [-0.63, -0.45, -0.27, -0.09]}, "conductivity_mass_in_electron_masses": {"300 K": [6.3, 6.4, 6.5, 8.1], "600 K": [11, 11, 11, 13], "900 K": [15, 15, 15, 16]}, "seebeck_mass_in_electron_masses": {"300 K": [6.2, 6.2, 6.1, 5.6], "600 K": [5.4, 5.4, 5.4, 5.2], "900 K": [5.1, 5.1, 5.1, 5.0]}, "highest_power_factor_over_relaxation_time_1e10_W_per_m_K2_s": {"300 K": 7.6, "600 K": 9.8, "900 K": 11}, "doping_at_that_power_factor_per_cm3": {"300 K": 5e+20, "600 K": 1e+21, "900 K": 1e+21}, "seebeck_coefficient_at_that_power_factor_microvolt_per_K": {"300 K": 191, "600 K": 209, "900 K": 252}, "gap_of_these_bands_eV": 5.2}, "structure": {"cell": {"a": 10.971, "b": 10.992, "c": 11.023}, "sites": [["La", "8a", 0, 0, 0], ["La", "8d", 0.25, 0.2236, 0], ["Y", "8c", 0.2182, 0, 0.25], ["Y", "8e", 0, 0.25, 0.2779], ["O", "16f", 0.098, 0.142, 0.1342], ["O", "16f", 0.1308, 0.1037, 0.8497], ["O", "16f", 0.1404, 0.1262, 0.3907]], "relaxed_in": "r²SCAN", "starting_structure": "an ordered model of a disordered alloy, made by putting other elements into a structure from the Materials Project or the Crystallography Open Database and relaxing it with the learned potential PET-OMat"}, "ground_state": {"method": "r²SCAN", "program": "dft", "energy_above_hull_meV_per_atom": 32, "magnetic_order": "none"}, "notes_on_the_results": {"notes": ["The holes are so heavy that they may hop rather than move in bands, which the calculation assumes.", "The bands are r²SCAN's, corrected by a fit to HSE06's own levels at 35 k-points. Near the edges the fit misses a point that is left out of it by about 6 meV, on average.", "The bands have a gap of 5.20 eV, against a gap of 4.20 eV in r²SCAN with spin–orbit coupling. HSE06 places f bands only roughly, so these results would be unreliable if the narrow f bands of La lay near a band edge, which this calculation doesn't tell.", "Within 0.3 eV of their top, the valence bands have maxima at Γ (one valley), at a point near k = (0.02, 0, 0.65) (one valley, 0.01 eV lower), at the zone-boundary point k = (0, 0, 1) (one valley, 0.03 eV lower), at the zone-boundary point k = (0, 0, 1) (one valley, shared by 2 bands, 0.08 eV lower) and further off at other points. Here k is in the reciprocal axes of the conventional cell. Valleys with a barrier of under 15 meV between them count as one.", "The highest power factor is sought among the dopings of 10¹⁷ to 10²¹ per cm³ that give the coefficient the carriers' own sign, and leave the Fermi level within 0.5 eV of the gap. At 600 and 900 K it is still rising at one of those limits.", "The remaining notes are on the crystal's structure and ground state.", "Another structure of this formula, one from the Materials Project in space group Pnma, lies 16 meV per atom below the crystal."], "on_the_method": {"known_error": "In our only tests with gaps over 1 eV in r²SCAN, on three oxides and TiCoSb, whose gaps reach 2.2 eV, it fell short of all 14 measured coefficients, typically by a third."}}, "run_times": {"this_property": ["r²SCAN+SOC single point with band energies, 5 runs (40 atoms, 16 k-points): from 26 s (bands at 5 k-points) to 82 s (bands at 31 k-points) on 16 vCPUs (AMD EPYC), summing to 4.4 min.", "Gaussian-process model of a hybrid's correction to the bands, 3 runs: 2 s each on 4 vCPUs (AMD EPYC), summing to 6 s.", "HSE06+SOC single point with band energies, 5 runs (40 atoms, 2×2×2 k-mesh, bands at 6 k-points, light settings): 3.0 to 7.9 min each on 32 vCPUs, summing to 21 min.", "BoltzTraP2, band interpolation and Boltzmann transport (40 atoms, 40 bands, 56 irreducible k-points): 7 s on 4 vCPUs (AMD EPYC).", "BoltzTraP2, band interpolation and search for valleys (40 atoms, 40 bands, 56 irreducible k-points): 3 s on 4 vCPUs (AMD EPYC).", "Together these used 12 vCPU-hours."]}}